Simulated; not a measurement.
{"formula": "Y4Ir3Ga", "space_group": "Pmm2", "property": "orbital make-up of the electronic states", "method": {"name": "r²SCAN, with Löwdin's projections of the states", "program": "our DFT code", "known_error": "In our tests on 61 crystals, our DFT code and VASP agreed within 0.05 eV on a centre and 1 point on a share nine times in ten, but another choice of orbitals often changes a share by 10 to 60% of itself, and typically moves a centre by 0.1 eV, or by 0.3 for an early metal's d and 0.7 for a metal's p."}, "notes": ["Our DFT code projects the states on free atoms' orbitals, made orthogonal by Löwdin's method, and our own script averages over energy, so counts and shares are approximate.", "A shell's centre is the mean energy of the middle 80% of its filled states, over all its element's atoms, and its marks are the means around their 10% and 90% points. Its count includes its share of the bonds, so a formally empty shell has one too.", "Energies are from the Fermi level, and states are counted down to −12 eV, or −17 for Y 4d, Ga 4s and Ga 4p. A shell may have gaps between its marks, so its centre is a mean and needn't be a level. Weight in a distant band can pull a mark far out, and the centre too.", "Densities of states are of both spins, and are converged to about 5%, except beside narrow peaks and in dips. Those at the Fermi level are averaged over about 0.1 eV, so beside a steep edge they take in its tail.", "The rest of the states lies in shells that aren't named, such as most elements' outer s, or in no orbital, as between the atoms. Most metals' empty p shells aren't projected on, so their neighbours' counts and shares take in part of that weight.", "The d shell of Y is wide enough to take in part of the neighbours' states, so its weight in the filled states and at the Fermi level can be too high.", "These states are calculated without spin–orbit coupling, which would split Ir 5d."], "structure": {"cell": {"a": 3.921, "b": 4.241, "c": 10.588}, "sites": [["Y", "1a", 0, 0, 0], ["Y", "1b", 0, 0.5, 0.2988], ["Y", "1c", 0.5, 0, 0.5048], ["Y", "1d", 0.5, 0.5, 0.7801], ["Ir", "1a", 0, 0, 0.7295], ["Ir", "1b", 0, 0.5, 0.5677], ["Ir", "1c", 0.5, 0, 0.2133], ["Ga", "1d", 0.5, 0.5, 0.0802]], "relaxed_in": "r²SCAN", "starting_structure": "a calculated one from the Alexandria database"}, "values": {"filled_shells": {"Y 4d": {"electrons_per_atom": 2.0, "centre_eV": -2.25, "lower_mark_eV": -4.5, "upper_mark_eV": -0.4}, "Ir 5d": {"electrons_per_atom": 8.2, "centre_eV": -2.36, "lower_mark_eV": -3.7, "upper_mark_eV": -0.9}, "Ga 4s": {"electrons_per_atom": 1.2, "centre_eV": -6.79, "lower_mark_eV": -7.9, "upper_mark_eV": -2.7}, "Ga 4p": {"electrons_per_atom": 2.3, "centre_eV": -2.39, "lower_mark_eV": -4.4, "upper_mark_eV": -0.3}}, "states_at_the_fermi_level_per_eV_per_atom": 0.59, "mean_states_per_eV_per_atom_in_ranges_from_the_fermi_level": {"−1.5 to 0 eV": 0.92, "−0.3 to 0 eV": 0.56, "0 to 0.3 eV": 0.49, "0 to 1.5 eV": 0.69}, "shares_at_the_fermi_level_percent": {"Y 4d": 45, "Ir 5d": 22, "Ga 4p": 16, "Ga 4s": 1, "the rest": 16}, "states_at_the_fermi_level_per_eV_per_atom_of_its_element": {"Y 4d": 0.53, "Ir 5d": 0.35, "Ga 4s": 0.026, "Ga 4p": 0.77}}, "ground_state": {"method": "r²SCAN", "program": "our DFT code", "energy_above_hull_meV_per_atom": 68, "magnetic_order": "none"}, "notes_on_the_results": {"notes": ["Within 1.5 eV of the Fermi level the density of states, per eV and atom and averaged over about 0.1 eV, is highest (1.36) at −1.20 eV. Within 1.5 eV of the Fermi level it is lowest (0.48) at +0.30 eV."]}, "run_times": {"this_property": ["Our DFT code, r²SCAN single point with density of states (8 atoms, 324 k-points, 1,904-point k-mesh for the density of states): 50 s on 16 vCPUs (AMD EPYC)."]}}